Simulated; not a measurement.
{"series": "on several surfaces: first Ti(NMe₂)₄ dissociates at its bond to NMe₂; and in this step the fragment gives NMe₂ to the face", "what_changes": "the surface", "about": "These values are gathered from the members' own records, and the series may have further members that aren't given here. A pair of members is compared in the methods that have both. The methods disagree on it if two put it in opposite orders, each by more than any stated margin, and it's otherwise too close to tell if one is within that margin. Signs are counted likewise. A percentage is null where the mean size is within the margin. Agreement between methods doesn't show that they're right.", "quantities": [{"quantity": "the barrier from the lowest earlier minimum on the surface to the saddle, in eV", "methods_and_checks": ["Plane-wave PAW DFT on slabs in VASP 6.6.1, with no zero-point terms. A learned potential proposed the structures, r²SCAN+rVV10 converged them, and any other method is a single point on those. This sort of step hasn't been checked against measurements. Where 17 of our saddles' energies from the gas were set against experiments, mostly for small molecules on silicon and metals, r²SCAN+rVV10 was off by 0.38 eV on average (70% of their mean size), and too low in 16. On the same structures the error was 0.30 eV (55%) in rev-vdW-DF2, 0.28 eV (51%) in RPBE. These checks, and any counts of repeated searches, are from calculations in our DFT code, another code. On our DFT code's structures for 81 cases, VASP's barriers and energies differed from that code's by a mean 0.016 eV in r²SCAN+rVV10 (1.4% of their mean size), by 0.009 eV or less in HSE06-D3(BJ) and RPBE (under 1%), and by 0.031 eV in rev-vdW-DF2 (3%). In the 38 quickest of 64 cases that were repeated whole, r²SCAN+rVV10's values differed by a median 0.013 eV (1%). But three of those searches ended with another path or site, and had values up to fourfold, or 1.5 eV, apart. RPBE has no dispersion term, so can put a state that dispersion binds, as it does a large adsorbed molecule, far too high. The methods' agreement is therefore also counted without it."], "members": [{"member": "bare Si(100), with buckled dimers (p(2×2))", "r²SCAN+rVV10": 1.75, "HSE06-D3(BJ)": 1.81, "rev-vdW-DF2": 1.6, "RPBE": 1.78}, {"member": "bare anatase TiO₂(101)", "note": "On a finer k-mesh, r²SCAN+rVV10 gives 1.43 eV.", "r²SCAN+rVV10": 1.46, "HSE06-D3(BJ)": 1.56, "rev-vdW-DF2": 1.39, "RPBE": 1.52}, {"member": "bare β-Si₃N₄(0001)", "note": "Its own record lists a doubt. Its saddle is very loose, or another motion's.", "r²SCAN+rVV10": 0.65, "HSE06-D3(BJ)": 0.65, "rev-vdW-DF2": 0.62, "RPBE": 0.65}], "agreement": {"margin": 0.03, "all methods but RPBE": {"on_each_member's_sign": {"agree": 3, "disagree": 0}, "on_each_pair's_order": {"agree": 3, "disagree": 0}}, "all methods": {"on_each_member's_sign": {"agree": 3, "disagree": 0}, "on_each_pair's_order": {"agree": 3, "disagree": 0}}, "HSE06-D3(BJ) against r²SCAN+rVV10": {"on_each_member's_sign": {"agree": 3, "disagree": 0}, "on_each_pair's_order": {"agree": 3, "disagree": 0}, "mean_difference": 0.0533, "mean_absolute_difference_as_percent_of_the_mean_size": 4.1, "mean_absolute_difference_in_changes_between_members_as_percent_of_their_mean_size": 9.1}, "rev-vdW-DF2 against r²SCAN+rVV10": {"on_each_member's_sign": {"agree": 3, "disagree": 0}, "on_each_pair's_order": {"agree": 3, "disagree": 0}, "mean_difference": -0.0833, "mean_absolute_difference_as_percent_of_the_mean_size": 6.5, "mean_absolute_difference_in_changes_between_members_as_percent_of_their_mean_size": 10.9}, "RPBE against r²SCAN+rVV10": {"on_each_member's_sign": {"agree": 3, "disagree": 0}, "on_each_pair's_order": {"agree": 3, "disagree": 0}, "mean_difference": 0.03, "mean_absolute_difference_as_percent_of_the_mean_size": 2.3, "mean_absolute_difference_in_changes_between_members_as_percent_of_their_mean_size": 5.5}}}, {"quantity": "the largest rise on the whole way from the reactants to the products, any desorption included, in eV", "methods_and_checks": ["Plane-wave PAW DFT on slabs in VASP 6.6.1, with no zero-point terms. A learned potential proposed the structures, r²SCAN+rVV10 converged them, and any other method is a single point on those. This sort of step hasn't been checked against measurements. Where 17 of our saddles' energies from the gas were set against experiments, mostly for small molecules on silicon and metals, r²SCAN+rVV10 was off by 0.38 eV on average (70% of their mean size), and too low in 16. On the same structures the error was 0.30 eV (55%) in rev-vdW-DF2, 0.28 eV (51%) in RPBE. These checks, and any counts of repeated searches, are from calculations in our DFT code, another code. On our DFT code's structures for 81 cases, VASP's barriers and energies differed from that code's by a mean 0.016 eV in r²SCAN+rVV10 (1.4% of their mean size), by 0.009 eV or less in HSE06-D3(BJ) and RPBE (under 1%), and by 0.031 eV in rev-vdW-DF2 (3%). In the 38 quickest of 64 cases that were repeated whole, r²SCAN+rVV10's values differed by a median 0.013 eV (1%). But three of those searches ended with another path or site, and had values up to fourfold, or 1.5 eV, apart. RPBE has no dispersion term, so can put a state that dispersion binds, as it does a large adsorbed molecule, far too high. The methods' agreement is therefore also counted without it."], "members": [{"member": "bare Si(100), with buckled dimers (p(2×2))", "r²SCAN+rVV10": 1.75, "HSE06-D3(BJ)": 1.81, "rev-vdW-DF2": 1.6, "RPBE": 1.78}, {"member": "bare anatase TiO₂(101)", "note": "On a finer k-mesh, r²SCAN+rVV10 gives 1.43 eV.", "r²SCAN+rVV10": 1.46, "HSE06-D3(BJ)": 1.56, "rev-vdW-DF2": 1.39, "RPBE": 1.52}, {"member": "bare β-Si₃N₄(0001)", "note": "Its own record lists a doubt. Its saddle is very loose, or another motion's.", "r²SCAN+rVV10": 0.65, "HSE06-D3(BJ)": 0.65, "rev-vdW-DF2": 0.62, "RPBE": 0.65}], "agreement": {"margin": 0.03, "all methods but RPBE": {"on_each_member's_sign": {"agree": 3, "disagree": 0}, "on_each_pair's_order": {"agree": 3, "disagree": 0}}, "all methods": {"on_each_member's_sign": {"agree": 3, "disagree": 0}, "on_each_pair's_order": {"agree": 3, "disagree": 0}}, "HSE06-D3(BJ) against r²SCAN+rVV10": {"on_each_member's_sign": {"agree": 3, "disagree": 0}, "on_each_pair's_order": {"agree": 3, "disagree": 0}, "mean_difference": 0.0533, "mean_absolute_difference_as_percent_of_the_mean_size": 4.1, "mean_absolute_difference_in_changes_between_members_as_percent_of_their_mean_size": 9.1}, "rev-vdW-DF2 against r²SCAN+rVV10": {"on_each_member's_sign": {"agree": 3, "disagree": 0}, "on_each_pair's_order": {"agree": 3, "disagree": 0}, "mean_difference": -0.0833, "mean_absolute_difference_as_percent_of_the_mean_size": 6.5, "mean_absolute_difference_in_changes_between_members_as_percent_of_their_mean_size": 10.9}, "RPBE against r²SCAN+rVV10": {"on_each_member's_sign": {"agree": 3, "disagree": 0}, "on_each_pair's_order": {"agree": 3, "disagree": 0}, "mean_difference": 0.03, "mean_absolute_difference_as_percent_of_the_mean_size": 2.3, "mean_absolute_difference_in_changes_between_members_as_percent_of_their_mean_size": 5.5}}}, {"quantity": "the reaction energy, in eV", "methods_and_checks": ["Plane-wave PAW DFT on slabs in VASP 6.6.1, with no zero-point terms. A learned potential proposed the structures, r²SCAN+rVV10 converged them, and any other method is a single point on those. This sort of step hasn't been checked against measurements. Where 17 of our saddles' energies from the gas were set against experiments, mostly for small molecules on silicon and metals, r²SCAN+rVV10 was off by 0.38 eV on average (70% of their mean size), and too low in 16. On the same structures the error was 0.30 eV (55%) in rev-vdW-DF2, 0.28 eV (51%) in RPBE. These checks, and any counts of repeated searches, are from calculations in our DFT code, another code. On our DFT code's structures for 81 cases, VASP's barriers and energies differed from that code's by a mean 0.016 eV in r²SCAN+rVV10 (1.4% of their mean size), by 0.009 eV or less in HSE06-D3(BJ) and RPBE (under 1%), and by 0.031 eV in rev-vdW-DF2 (3%). In the 38 quickest of 64 cases that were repeated whole, r²SCAN+rVV10's values differed by a median 0.013 eV (1%). But three of those searches ended with another path or site, and had values up to fourfold, or 1.5 eV, apart. RPBE has no dispersion term, so can put a state that dispersion binds, as it does a large adsorbed molecule, far too high. The methods' agreement is therefore also counted without it."], "members": [{"member": "bare Si(100), with buckled dimers (p(2×2))", "r²SCAN+rVV10": 0.12, "HSE06-D3(BJ)": -0.08, "rev-vdW-DF2": 0.36, "RPBE": 0.4}, {"member": "bare anatase TiO₂(101)", "note": "On a finer k-mesh, r²SCAN+rVV10 gives 0.01 eV.", "r²SCAN+rVV10": 0.04, "HSE06-D3(BJ)": 0.11, "rev-vdW-DF2": 0.07, "RPBE": 0.09}, {"member": "bare β-Si₃N₄(0001)", "note": "Its own record says why its value may be off, so it's left out here."}], "agreement": {"margin": 0.03, "all methods but RPBE": {"on_each_member's_sign": {"agree": 1, "disagree": 1}, "on_each_pair's_order": {"agree": 0, "disagree": 1}}, "all methods": {"on_each_member's_sign": {"agree": 1, "disagree": 1}, "on_each_pair's_order": {"agree": 0, "disagree": 1}}, "HSE06-D3(BJ) against r²SCAN+rVV10": {"on_each_member's_sign": {"agree": 1, "disagree": 1}, "on_each_pair's_order": {"agree": 0, "disagree": 1}, "mean_difference": -0.065, "mean_absolute_difference_as_percent_of_the_mean_size": 168.8, "mean_absolute_difference_in_changes_between_members_as_percent_of_their_mean_size": 337.5}, "rev-vdW-DF2 against r²SCAN+rVV10": {"on_each_member's_sign": {"agree": 2, "disagree": 0}, "on_each_pair's_order": {"agree": 1, "disagree": 0}, "mean_difference": 0.135, "mean_absolute_difference_as_percent_of_the_mean_size": 168.8, "mean_absolute_difference_in_changes_between_members_as_percent_of_their_mean_size": 262.5}, "RPBE against r²SCAN+rVV10": {"on_each_member's_sign": {"agree": 2, "disagree": 0}, "on_each_pair's_order": {"agree": 1, "disagree": 0}, "mean_difference": 0.165, "mean_absolute_difference_as_percent_of_the_mean_size": 206.2, "mean_absolute_difference_in_changes_between_members_as_percent_of_their_mean_size": 287.5}}}]}